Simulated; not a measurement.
{"film": "amorphous In–Ga–Zn oxide (In:Ga:Zn = 3:2:1)", "defect": "one added H", "series": "Added H atoms in amorphous In–Ga–Zn oxide (In:Ga:Zn = 3:2:1), from site to site", "method": "Plane-wave PAW DFT in our DFT code, at the one k-point (¼, ¼, ¼) and at the film's own fixed lattice. r²SCAN found the structures, with the middle of a smooth cutoff at 330 eV in the searches and then at 540 eV. HSE06, DD-PBE0 and HISS are single points at those structures, at 510 eV. DD-PBE0 has 1/ε∞ = 0.267 of exact exchange, by the film's calculated ε∞, and HISS is a double range-separated hybrid. An even number of electrons was relaxed without spin, and then tested for a lower magnetic state in r²SCAN, but in the hybrids only at saddles with a narrow gap. \"HSE06, relaxed\" is no single point, but has each structure converged again in HSE06. At each charge DFT relaxed starting structures about the site, and for a full shell that stayed there a learned potential proposed more. The lowest form at the site was taken, which needn't be the lowest in the cell. Where hops were searched, it then settled, step by step, into any lower minimum that it reaches with its electrons kept, either over less than 0.2 eV or, if that minimum is no hop away, by a way no higher than its lowest hop. Values are for the settled form unless they say otherwise. H was searched throughout one sphere, of radius 3.5 Å about an O, so its forms lie at different places. At +1 it's a hydroxyl. At −1 it was searched as H⁻ on metal, and separately as a hydroxyl beside two electrons that metals trap within 4.2 Å of the H, and a level takes the lower of those in each method unless it says otherwise. That second search mostly began by drawing two metals together as the O between them made way. It had no learned potential, hops or settling, so how fast its form arises is unknown, and charge 0 wasn't started from it. A formation energy has the Fermi level at the conduction edge, counts O from ½O₂ and H from ½H₂ at rest, and has Kumagai and Oba's correction for a charge's images. A level (q/q′) is the Fermi level at which those charges tie. Levels are counted from the same method's conduction edge in the perfect cell, with its atoms at rest, so a negative one is in the gap and a positive one in the band. That edge is at Γ, from a 2×2×2 mesh. Electrons that spread over more than a quarter of the atoms are the band's, and give no value. Atoms' shares and charges, lengths and harmonic wavenumbers are r²SCAN's. A free energy adds the ideal gas and three modes for each atom that comes or goes, and no other change in the film's vibrations or edges. To see whether the glass itself had relaxed, each full shell's form was undone, with any missing O put back in the best of up to 25 holes. A form one hop away wasn't, and may include such a gain. It's the end of one of the lowest few hops, and others may end lower. In, Ga and Zn count as bonded to O within 2.65, 2.35 and 2.5 Å, and to H within 2.45, 2.2 and 2.25. A bond to O is broken or made if it passes that by 0.15 Å on both sides. Coordinates are in Å from the O, the vacant site, the H or the middle of two H.", "film's_making": "The film is modelled by 8 cubic, periodic and stoichiometric cells of 174 atoms, with no surface and no hydrogen of their own. A learned potential cooled each from a melt, at 10 K/ps from 1,900 to 700 K, at no pressure. r²SCAN relaxed the cells to zero pressure, though a cube keeps a shear stress of about 1 GPa, and aged them: it put a vacancy (neutral, and +2) or a proton at each O, or a hydride beside each metal atom, relaxed, undid that and relaxed again, and kept any form that was over 0.04 eV lower with no O–O or metal–metal bond. A wider search can still find lower ones. A sputtered or ALD film isn't made so, and its structure may differ.", "known_errors": "At 34 sites r²SCAN's search was repeated with twice the effort and another seed. Of their 60 forms, 49 kept their energy within 0.05 eV. Seven came out lower, by up to 0.4 eV (about 30% of r²SCAN's gap), and four higher, by up to 0.75. Forms in five compositions were relaxed again in cells eight times as large, in r²SCAN at the lower cutoff and with no new search. Some bare vacancies then gave their electrons to the band, and fell by 0.4 to 1.5 eV (30% of r²SCAN's gap or more), so the small cell can hold forms that a film wouldn't. They were all three neutral ones whose filled level lay within 0.3 eV of the conduction edge, three of 13 from there to 0.7, and seven of nine at +1 within 0.6, but none of 13 deeper forms. With electrons kept at the defect, 39 levels moved by 0.05 eV (root mean square; 4% of that gap), and 81 formation energies by 0.06, but 20 others, in which more than five atoms move over 0.5 Å, by 0.18 (15%). At the same structures, 16 r²SCAN levels differed in VASP by 0.04 eV, and 40 formation energies by 0.07 (root mean squares; 3 and 5% of the gap). From each method's conduction edge, 29 levels lay on average 0.57 eV higher in r²SCAN than in the RPA with G₀W₀'s edge, and 0.40 higher in HSE06 (19 and 14% of G₀W₀'s gap). DD-PBE0's and HISS's differed from the RPA's by 2 and 5% of it (root mean squares), though their gaps are 17% wider. Those tests were made before the hydroxyl was searched at −1. With about twice the starts its energy stayed within 0.05 eV at 17 of 24 sites, fell at six, by up to 0.3 eV (about 25% of r²SCAN's gap), and rose at one, by 0.4. A site then also starts from the whole cell's other minima, which lowered about one in eight, by a median of 0.3 eV and up to 1.2. Others may be missed by as much. In cells eight times as large, 20 forms with two electrons trapped beside one H were relaxed again too. Five of the nine whose filled level lay over r²SCAN's conduction edge or within 0.3 eV of it gave them to the band, but none of 11 deeper ones. With their electrons kept, their levels moved by 0.05 eV (root mean square; 3% of r²SCAN's gap). With the hydroxyl, 13 r²SCAN levels differed in VASP by 0.02 eV (2% of the gap), and 11 lay on average 0.57 eV over the RPA's, HSE06's 0.36 over, DD-PBE0's 0.04 under and HISS's 0.06 over (19, 12, 1 and 2% of G₀W₀'s gap). The correction for images puts its whole charge at the H, which by a model of two point charges lowers its level by about 0.02 eV.", "lab_check": "We found no measured thermodynamic level or formation energy of this defect in an amorphous film, so those and their trends with composition are unchecked. r²SCAN and HSE06 make H a shallow donor in crystalline ZnO, In₂O₃ and β-Ga₂O₃, as H or muonium is observed to be, while DD-PBE0 and HISS put its (+1/−1) level 0.3 eV under β-Ga₂O₃'s conduction edge. In dense amorphous InGaZnO₄ each method makes the lowest H⁺ stabler than the lowest H⁻ up to the conduction edge, in all eight cells, and in HSE06 no neutral atom was stable at any of 58 sites, as measured carriers and muons imply. A hydroxyl beside two trapped electrons, which was searched after that check, is stabler than the cell's lowest H⁺ at the edge in one of them in DD-PBE0 and HISS, and in none in r²SCAN or HSE06. With no bar set, H⁻'s filled level there (at the 50 or so sites where it stood out from the valence band) was on average 27% shallower in HSE06 than a measured state that grows with H but may be OH's, and 3 to 6% deeper in HISS and DD-PBE0. Five of hydrogen's harmonic wavenumbers in crystalline ZnO and In₂O₃ were 5.3% from measured ones in r²SCAN (root mean square, with the stretches' anharmonicity taken out), which just misses our bar of 5%. HSE06's gap of amorphous InGaZnO₄ is 21% under measured ones, and DD-PBE0's and HISS's are 8 to 9% over.", "cell": {"atoms": "In36 Ga24 Zn12 O102", "side_Å": 13.07, "film's_density_g/cm³": 6.15}, "site": "cell 7, site 80, an O that was chosen at random, apart from its cell's others", "cell's_gap_eV": {"r²SCAN": 1.29, "HSE06": 2.39, "DD-PBE0": 3.25, "HISS": 3.32, "HSE06, relaxed": 2.43}, "calculated_static_permittivity_in_the_correction": 14.0, "charges": [{"charge": "+1", "starting_structures": "55, of which 10 went to another place or bonding", "hydrogen_is": "a hydroxyl", "hydrogen": [{"nearest_O_Å": 0.975, "next_O_Å": 1.93, "between_those_O_Å": 2.85, "nearest_O's_metals": "Ga at 1.97 Å (5 O), In at 2.22 Å (6 O), In at 2.47 Å (6 O)", "Bader_charge_e": 0.6}], "from_the_chosen_site_Å": 2.81, "film's_change": {"furthest_move": "O by 0.21 Å"}, "atoms_within_3.5_Å_xyz": "H 0.00 0.00 0.00; O -0.78 0.02 -0.58; O 1.19 0.55 1.41; O -1.10 -0.88 1.89; Ga -2.09 -1.27 0.13; In -0.91 2.22 -0.87; Ga 0.94 -1.35 2.13; Ga 2.45 1.18 0.29; O 1.33 2.35 -0.70; O 2.62 0.03 -1.22; O -1.16 2.62 1.15; In -1.94 1.03 2.26; O -0.31 1.46 -2.87; In -1.63 -0.26 -2.88; O 2.56 -1.82 1.22; Ga 2.87 -1.74 -0.61; O -2.34 -1.86 -1.72; O 1.64 -2.65 -1.54", "H's_wavenumbers_cm⁻¹": [3545, 1040, 637], "formation_energy_eV": {"r²SCAN": -1.17, "HSE06": -1.0, "DD-PBE0": -0.64, "HISS": -0.68, "HSE06, relaxed": -0.95}, "of_which_the_images'_correction_in_r²SCAN_eV": 0.11, "to_add_for_a_free_energy_eV": {"for its H, against 0.05 bar of H₂": {"100 °C": 0.44}}}, {"charge": "0", "searched_without": "any start from the hydroxyl beside trapped electrons, which with one electron may be a form too, and the lowest", "starting_structures": "2, of which 1 trapped their charge elsewhere in the film and 1 gave electrons to the conduction band", "no_form": "r²SCAN found none here, and the hybrids weren't tried."}, {"charge": "−1", "searched_as": "H⁻ on metal", "starting_structures": "45, of which 10 went to another place or bonding and 14 gave electrons to the conduction band", "hydrogen_is": "H on metal", "hydrogen": [{"nearest_O_Å": 2.26, "its_metals": "Ga at 1.53 Å (3 O), In at 2.32 Å (6 O)", "Bader_charge_e": -0.36}], "from_the_chosen_site_Å": 3.05, "film's_change": {"furthest_move": "O by 1.52 Å", "move_over_0.5_Å": "3 O, 2 In and 1 Ga", "bonds_broken": "2 In–O and 1 Ga–O", "bonds_made": "3 In–O"}, "atoms_within_3.5_Å_xyz": "H 0.00 0.00 0.00; Ga -0.55 -0.18 -1.41; O 0.18 -1.15 1.94; In -1.00 0.64 2.00; O 0.71 0.32 -2.67; O -2.41 1.36 0.55; O -0.99 -1.94 -1.95; O -1.86 0.81 -2.23; O 0.02 2.84 1.35; Ga 0.00 -3.21 -1.00; O 1.79 -2.80 -0.85; O 2.90 -0.66 1.76", "H's_wavenumbers_cm⁻¹": [2038, 670, 506], "formation_energy_eV": {"r²SCAN": 0.9, "HSE06": 0.79, "DD-PBE0": 0.4, "HISS": 0.28, "HSE06, relaxed": 0.76}, "of_which_the_images'_correction_in_r²SCAN_eV": 0.08, "a_lower_form_one_hop_away": {"hop": "from H on metal to a hydroxyl", "barrier_in_r²SCAN_eV": 0.47, "formation_energy_eV": {"r²SCAN": 0.79, "HSE06": 0.66, "DD-PBE0": 0.29, "HISS": 0.33, "HSE06, relaxed": 0.63}}}, {"charge": "−1", "searched_as": "a hydroxyl beside two trapped electrons", "starting_structures": "97, of which 16 went to another place or bonding, 52 gave electrons to the conduction band and 9 trapped their charge elsewhere in the film", "hydrogen_is": "a hydroxyl", "hydrogen": [{"nearest_O_Å": 1.007, "next_O_Å": 1.6, "between_those_O_Å": 2.6, "nearest_O's_metals": "Ga at 1.97 Å (5 O), In at 2.22 Å (6 O), In at 2.36 Å (6 O)", "Bader_charge_e": 0.64}], "trapped_electrons": {"of_the_highest_filled_level": "In with 3 O has 26% (and gains 0.81 e), Ga with 4 O has 12% (and gains 0.32 e)", "closest_of_those_metals": "In–Ga at 2.67 Å, against 3.19 in the perfect film"}, "from_the_chosen_site_Å": 2.98, "film's_change": {"furthest_move": "O by 1.43 Å", "move_over_0.5_Å": "3 O and 1 Ga", "bonds_broken": "4 In–O and 1 Ga–O", "bonds_made": "1 In–O and 1 Ga–O"}, "atoms_within_3.5_Å_xyz": "H 0.00 0.00 0.00; O -0.88 0.25 -0.43; O 1.33 -0.29 0.84; Ga -2.19 -1.00 0.34; O -1.37 -0.61 2.08; In -0.91 2.46 -0.67; Ga 2.28 1.43 0.75; O 1.28 2.61 -0.36; O 2.70 0.37 -1.12; Ga 2.66 -1.33 -0.23; Ga 1.24 -1.48 2.29; In -1.63 -0.03 -2.65; O -0.32 1.71 -2.67; O 1.68 -2.40 -1.33; O -2.39 -1.66 -1.56; In -1.86 1.34 2.53; O -1.23 2.90 1.33", "H's_wavenumbers_cm⁻¹": [2881, 1233, 965], "trapped_electrons'_Kohn–Sham_level_eV": {"r²SCAN": -0.32, "HSE06": -0.92, "DD-PBE0": -1.71, "HISS": -1.48, "HSE06, relaxed": -1.09}, "formation_energy_eV": {"r²SCAN": 0.36, "HSE06": 0.05, "DD-PBE0": -0.32, "HISS": -0.34, "HSE06, relaxed": 0.0}, "of_which_the_images'_correction_in_r²SCAN_eV": 0.09, "relaxed_at_+1,_in_r²SCAN_at_the_lower_cutoff": {"over_the_form_given_at_+1_eV": 0.0, "film's_furthest_atom_from_its_first_place_Å": 0.21}}], "level_(+1/−1)_from_the_conduction_edge_eV": {"r²SCAN": 0.77, "HSE06": 0.52, "DD-PBE0": 0.16, "HISS": 0.17, "HSE06, relaxed": 0.48}, "that_level_with_each_form_at_−1_eV": {"searched as H⁻ on metal": {"r²SCAN": 1.03, "HSE06": 0.89, "DD-PBE0": 0.52, "HISS": 0.48, "HSE06, relaxed": 0.85}, "searched as a hydroxyl beside two trapped electrons": {"r²SCAN": 0.77, "HSE06": 0.52, "DD-PBE0": 0.16, "HISS": 0.17, "HSE06, relaxed": 0.48}}, "that_level_with_the_lower_forms_one_hop_away_eV": {"r²SCAN": 0.77, "HSE06": 0.52, "DD-PBE0": 0.16, "HISS": 0.17, "HSE06, relaxed": 0.48}, "stable_charge_at_the_conduction_edge,_before_any_hop": {"r²SCAN": "+1", "HSE06": "+1", "DD-PBE0": "+1", "HISS": "+1", "HSE06, relaxed": "+1"}, "those_methods_agree_on_it": true, "notes": ["In the first form at −1, the film doesn't go back once the defect is undone, but in r²SCAN stays 0.40 eV over where it began."], "note_on_the_runs": "A run of rough relaxations has up to four, with the time of all and the steps of the longest.", "run_times": ["rough r²SCAN relaxations of a search, in our DFT code, 58 runs (174 to 175 atoms): 67 to 3,268 s each on 4 vCPUs (AMD EPYC, Intel Xeon).", "relaxations with a learned potential, and not DFT, 2 runs (175 atoms): 5 to 8 s each on one shared H100.", "r²SCAN relaxation and single point, in our DFT code, 4 runs (174 to 175 atoms): 185 to 698 s each on 8 vCPUs (AMD EPYC, Intel Xeon).", "single points in HSE06, DD-PBE0, HISS, with the search for lower states, in our DFT code, 3 runs (175 atoms): 42 to 47 s each on one H100.", "HSE06 relaxation and single point, in our DFT code, 3 runs (175 atoms): 24 to 31 s each on one H100.", "r²SCAN force constants by finite differences, in our DFT code, 3 runs (175 atoms): 520 to 628 s each on 8 vCPUs (Intel Xeon).", "the molecule H₂ in each method, in our DFT code (2 atoms): 179 s on 8 vCPUs (AMD EPYC).", "rough r²SCAN relaxations of a search, in our DFT code (174 atoms): 15 s on one H200.", "r²SCAN relaxation and single point, in our DFT code (174 atoms): 17 s on one H200.", "single points in HSE06, DD-PBE0, HISS, with the search for lower states, in our DFT code (174 atoms): 40 s on one H200.", "HSE06 relaxation and single point, in our DFT code (174 atoms): 29 s on one H200.", "single points in r²SCAN, HSE06, DD-PBE0, HISS, with the search for lower states, in our DFT code (174 atoms): 172 s on one H200.", "single points in HSE06, with the search for lower states, in our DFT code (174 atoms): 41 s on one H200."]}